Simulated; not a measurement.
{"series": "Al in place of Ga at the dislocations of GaAs", "what_changes": "the dislocation", "about": "These values are gathered from the members' own records, and the series may have further members that aren't given here. A pair of members is compared in the methods that have both. The methods disagree on it if two put it in opposite orders, each by more than any stated margin, and it's otherwise too close to tell if one is within that margin. Signs are counted likewise. A percentage is null where the mean size is within the margin. Agreement between methods doesn't show that they're right.", "quantities": [{"quantity": "the binding energy at the best place found, with the Fermi level at mid-gap unless a note says otherwise, in eV (positive for attraction)", "methods_and_checks": ["Plane-wave PAW DFT, on periodic arrays of dislocations 1 to 4 nm apart. r²SCAN relaxed the structures, and the other methods are single points. This kind of calculation missed its small check against measurements. In Si, r²SCAN binds neutral O 44% and neutral B 90% more strongly than measured, and neutral Au 53% more weakly, though measurements average over sites. A weaker check of sites, mostly against images of nitride alloys, passed with 9 of 10: in eight cases in GaN, AlN and diamond (four from one experiment) r²SCAN puts the solute on the observed side of the core, as its size alone would, and in GaN it picks the dislocation that gathers more Al, but not the one that gathers more Mg. Binding energies in other hosts, and the charge levels, are unchecked."], "members": [{"member": "30° Shockley partial (As core)", "note": "Its record lists doubts.", "r²SCAN": 0.02, "HSE06": 0.01, "dielectric-dependent r²SCAN hybrid": 0.02}, {"member": "30° Shockley partial (Ga core)", "r²SCAN": 0.04, "HSE06": 0.04, "dielectric-dependent r²SCAN hybrid": 0.04}, {"member": "90° Shockley partial (As core; double period)", "note": "Its record lists doubts.", "r²SCAN": 0.02, "HSE06": 0.01, "dielectric-dependent r²SCAN hybrid": 0.02}, {"member": "90° Shockley partial (Ga core; double period)", "r²SCAN": 0.03, "HSE06": 0.02, "dielectric-dependent r²SCAN hybrid": 0.03}, {"member": "Frank partial of vacancy type (As core)", "note": "Its Fermi level is 58% of the way up the gap. Its record lists doubts.", "r²SCAN": 0.06, "HSE06": 0.07, "dielectric-dependent r²SCAN hybrid": 0.07}, {"member": "Frank partial of vacancy type (Ga core)", "r²SCAN": 0.04, "HSE06": 0.03, "dielectric-dependent r²SCAN hybrid": 0.04}, {"member": "Lomer edge dislocation (As core)", "note": "Its Fermi level is 47% of the way up the gap. In r²SCAN the clean cell would itself take up charge at that Fermi level, so the neutral line isn't the true reference there. Its record lists other doubts.", "r²SCAN": 0.01, "HSE06": 0.01, "dielectric-dependent r²SCAN hybrid": 0.01}, {"member": "Lomer edge dislocation (Ga core)", "note": "Its Fermi level is 47% of the way up the gap. In r²SCAN the clean cell would itself take up charge at that Fermi level, so the neutral line isn't the true reference there. Its record lists other doubts.", "r²SCAN": 0.02, "HSE06": 0.02, "dielectric-dependent r²SCAN hybrid": 0.02}, {"member": "perfect screw dislocation (glide set)", "r²SCAN": 0.03, "HSE06": 0.03, "dielectric-dependent r²SCAN hybrid": 0.03}, {"member": "perfect 60° dislocation (As core)", "r²SCAN": 0.03, "HSE06": 0.02, "dielectric-dependent r²SCAN hybrid": 0.04}, {"member": "perfect 60° dislocation (Ga core)", "note": "Its record lists doubts.", "r²SCAN": 0.02, "HSE06": 0.02, "dielectric-dependent r²SCAN hybrid": 0.02}], "agreement": {"margin": 0.03, "all methods": {"on_each_member's_sign": {"agree": 2, "disagree": 0, "too_close_to_tell": 9}, "on_each_pair's_order": {"agree": 5, "disagree": 0, "too_close_to_tell": 50}}, "HSE06 against r²SCAN": {"on_each_member's_sign": {"agree": 2, "disagree": 0, "too_close_to_tell": 9}, "on_each_pair's_order": {"agree": 5, "disagree": 0, "too_close_to_tell": 50}, "mean_difference": -0.00364, "mean_absolute_difference_as_percent_of_the_mean_size": null, "mean_absolute_difference_in_changes_between_members_as_percent_of_their_mean_size": null}, "dielectric-dependent r²SCAN hybrid against r²SCAN": {"on_each_member's_sign": {"agree": 3, "disagree": 0, "too_close_to_tell": 8}, "on_each_pair's_order": {"agree": 5, "disagree": 0, "too_close_to_tell": 50}, "mean_difference": 0.00182, "mean_absolute_difference_as_percent_of_the_mean_size": null, "mean_absolute_difference_in_changes_between_members_as_percent_of_their_mean_size": null}}}]}